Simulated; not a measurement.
{"formula": "Sc3SbSe2", "space_group": "C2/c", "property": "electric field gradients and quadrupole couplings", "method": {"name": "r²SCAN", "program": "dft", "known_error": "In our tests on 74 crystals, 83 quadrupole couplings of various elements lay typically 10% from the measured ones, and within 25% four times in five, though small ones can be far off."}, "notes": ["The gradients are for atoms at rest. Vzz is the tensor's principal value of largest size. A coupling is the size of eQVzz/h, for the isotope's tabulated quadrupole moment Q (Stone, IAEA, INDC(NDS)-0833, 2021). A site's number counts its element's sites in the structure's order.", "Spin–orbit coupling is left out, which can move the gradients at and beside Sb. In our tests it moved some heavy elements' by next to nothing, and Bi's in Bi₂Se₃ by over half."], "caution": "Some of these results are doubtful; see the notes after them.", "structure": {"cell": {"a": 6.871, "b": 11.901, "c": 6.866, "beta": 109.44}, "sites": [["Sc", "4c", 0.25, 0.25, 0], ["Sc", "8f", 0.2337, 0.0888, 0.4966], ["Sb", "4e", 0, 0.5791, 0.25], ["Se", "4e", 0, 0.2537, 0.25], ["Se", "4e", 0, 0.9161, 0.25]], "relaxed_in": "r²SCAN", "starting_structure": "a calculated one from the Alexandria database"}, "values": {"sites": {"Sc1": {"Vzz_1e21_V_per_m2": -2.65, "asymmetry": 0.02, "isotope": "45Sc", "quadrupole_coupling_size_MHz": 14.1, "highest_NQR_line_MHz": 3.02}, "Sc2": {"Vzz_1e21_V_per_m2": 1.55, "asymmetry": 0.07, "isotope": "45Sc", "quadrupole_coupling_size_MHz": 8.22, "highest_NQR_line_MHz": 1.76}, "Sb": {"Vzz_1e21_V_per_m2": 1.3, "asymmetry": 0.04, "Vzz_axis": "at 80° to its shortest bond (to Sc)", "isotope": "121Sb", "quadrupole_coupling_size_MHz": 17.1, "highest_NQR_line_MHz": 5.14}, "Se1": {"Vzz_1e21_V_per_m2": -0.97, "asymmetry": 0.31}, "Se2": {"Vzz_1e21_V_per_m2": -1.96, "asymmetry": 0.57}}}, "ground_state": {"method": "r²SCAN", "program": "dft", "energy_above_hull_meV_per_atom": 42, "magnetic_order": "none"}, "notes_on_the_results": {"notes": ["At Sb, a coarser mesh of k-points changes the gradient by 5%.", "By Löwdin's projections, Sb's p orbital along the axis of Vzz holds 1.37 electrons, and the two across it 1.38 each on average. These counts move charge from anions to cations, so they compare only between sites with like neighbours, and to about 0.03 electron. In our tests an imbalance of under 0.2 electron followed the gradient poorly.", "At Sc1, Sc2, Se1 and Se2, a coarser mesh of k-points may change the gradient by up to a quarter, or by 0.04 × 10²¹ V/m² where it is small."]}, "run_times": {"this_property": ["r²SCAN single point with electric field gradients, 2 runs (12 atoms): 11 s (7×7×7 k-mesh) and 32 s (768 k-points) on 16 vCPUs (AMD EPYC).", "r²SCAN single point (12 atoms, 7×7×7 k-mesh): 16 s on 16 vCPUs (AMD EPYC).", "Together these used 16 vCPU-minutes."]}}